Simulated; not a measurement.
{"formula": "ZnP2O6", "space_group": "C2/c", "property": "Seebeck coefficient against doping and temperature", "of": {"carriers": "electrons"}, "method": {"name": "Boltzmann equation at a constant relaxation time, on HSE06's bands with spin–orbit coupling, as our own script fitted them to its levels and r²SCAN's", "program": "The DFT code and BoltzTraP2 26.3.1"}, "notes": ["BoltzTraP2 interpolated the bands from 176 k-points that symmetry leaves distinct, and misses further points near the edges by about 2 meV.", "Each mass is that of one parabolic band with as many electrons and the same conductivity or Seebeck coefficient.", "The values without an axis are for grains of all orientations side by side. In so low a symmetry the axes are the conductivity's principal ones, which are found anew at each doping and temperature.", "While one sign of carrier conducts, the coefficient depends on how the relaxation time changes with energy, and not on its length. The second set of values has scattering in proportion to the density of states, which in doped crystals missed measurements by more, nearly always falling short, and sometimes had the wrong sign.", "The highest power factor is sought among the dopings of 10¹⁷ to 10²¹ per cm³ that give the coefficient the carriers' own sign, and leave the Fermi level within 0.5 eV of the gap.", "Doping only moves the Fermi level in the static crystal's bands, which is crude at 10²¹ per cm³. Phonon drag and polarons are left out, and whether the crystal can be so doped or so heated isn't calculated.", "The remaining notes are on the crystal's structure and ground state.", "The gap in r²SCAN is typically 20 to 30% too narrow, by our tests."], "caution": "Some of these results are doubtful; see the notes after them.", "structure": {"cell": {"a": 9.752, "b": 8.874, "c": 4.982, "beta": 108.44}, "sites": [["Zn", "4e", 0, 0.117, 0.25], ["P", "8f", 0.2132, 0.4101, 0.241], ["O", "8f", 0.125, 0.0734, 0.6578], ["O", "8f", 0.148, 0.494, 0.4584], ["O", "8f", 0.1495, 0.2571, 0.191]], "relaxed_in": "r²SCAN", "starting_structure": "a measured one from the Crystallography Open Database"}, "values": {"net_doping_per_cm3": [1e+18, 1e+19, 1e+20, 1e+21], "seebeck_coefficient_microvolt_per_K": {"300 K": [-396, -206, -65, null], "600 K": [-486, -290, -118, null], "900 K": [-539, -342, -160, null]}, "seebeck_coefficient_with_scattering_by_density_of_states_microvolt_per_K": {"300 K": [-347, -164, -42, null], "600 K": [-438, -244, -83, null], "900 K": [-490, -294, -118, null]}, "seebeck_coefficient_by_axis_microvolt_per_K": {"best conducting": {"300 K": [-396, -206, -65, null], "600 K": [-486, -291, -119, null], "900 K": [-540, -343, -160, null]}, "second": {"300 K": [-396, -206, -65, null], "600 K": [-486, -291, -118, null], "900 K": [-539, -343, -160, null]}, "third": {"300 K": [-395, -205, -64, null], "600 K": [-485, -290, -117, null], "900 K": [-538, -341, -158, null]}}, "conductivity_over_relaxation_time_1e18_per_ohm_m_s": {"300 K": [0.059, 0.59, 5.7, null], "600 K": [0.058, 0.58, 5.6, null], "900 K": [0.057, 0.57, 5.5, null]}, "conductivity_over_relaxation_time_by_axis_1e18_per_ohm_m_s": {"best conducting": {"300 K": [0.06, 0.6, 5.8, null], "600 K": [0.059, 0.59, 5.7, null], "900 K": [0.058, 0.57, 5.6, null]}, "second": {"300 K": [0.06, 0.6, 5.8, null], "600 K": [0.059, 0.59, 5.7, null], "900 K": [0.058, 0.57, 5.6, null]}, "third": {"300 K": [0.058, 0.58, 5.5, null], "600 K": [0.057, 0.56, 5.4, null], "900 K": [0.055, 0.55, 5.3, null]}}, "fermi_level_above_the_conduction_band_bottom_eV": {"300 K": [-0.05, 0.02, 0.16, null], "600 K": [-0.16, -0.04, 0.15, null], "900 K": [-0.29, -0.11, 0.12, null]}, "conductivity_mass_in_electron_masses": {"300 K": [0.47, 0.48, 0.49, null], "600 K": [0.49, 0.49, 0.5, null], "900 K": [0.5, 0.5, 0.51, null]}, "seebeck_mass_in_electron_masses": {"300 K": [0.47, 0.47, 0.47, null], "600 K": [0.47, 0.47, 0.48, null], "900 K": [0.47, 0.47, 0.48, null]}, "highest_power_factor_over_relaxation_time_1e10_W_per_m_K2_s": {"300 K": 2.8, "600 K": 7.9, "900 K": 14}, "doping_at_that_power_factor_per_cm3": {"300 K": 3e+19, "600 K": 8e+19, "900 K": 1e+20}, "seebeck_coefficient_at_that_power_factor_microvolt_per_K": {"300 K": -131, "600 K": -133, "900 K": -136}, "gap_of_these_bands_eV": 7.08}, "ground_state": {"method": "r²SCAN", "program": "dft", "energy_above_hull_meV_per_atom": 0, "magnetic_order": "none"}, "notes_on_the_results": {"notes": ["The bands are r²SCAN's, corrected by a fit to HSE06's own levels at 41 k-points. Near the edges the fit misses a point that is left out of it by about 8 meV, on average.", "The bands have a gap of 7.08 eV, against a gap of 5.72 eV in r²SCAN with spin–orbit coupling.", "Within 0.3 eV of their bottom, the conduction bands have minima at Γ (one valley).", "A null Seebeck coefficient at one doping is where the Fermi level would lie over 0.5 eV beyond the gap, which wasn't calculated."], "on_the_method": {"known_error": "In our only tests with gaps over 1 eV in r²SCAN, on three oxides and TiCoSb, whose gaps reach 2.2 eV, it fell short of all 14 measured coefficients, typically by a third."}}, "run_times": {"this_property": ["r²SCAN+SOC single point with band energies, 6 runs (18 atoms, 48 k-points): from 12 s (bands at 12 k-points) to 39 s (bands at 70 k-points) on 16 vCPUs (AMD EPYC), summing to 2.3 min.", "Gaussian-process model of a hybrid's correction to the bands, 3 runs: 2 s each on 4 vCPUs (Intel Xeon), summing to 6 s.", "HSE06+SOC single point with band energies, 2 runs (18 atoms, 24 k-points, light settings): 1.8 min (bands at 12 k-points) and 2.0 min (bands at 18 k-points) on 16 vCPUs (AMD EPYC).", "BoltzTraP2, band interpolation and Boltzmann transport (18 atoms, 11 bands, 176 irreducible k-points): 5 s on 4 vCPUs (Intel Xeon).", "BoltzTraP2, band interpolation and search for valleys (18 atoms, 11 bands, 176 irreducible k-points): 3 s on 4 vCPUs (Intel Xeon).", "Together these used 98 vCPU-minutes."]}}